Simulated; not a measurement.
{"formula": "BaMgAl3", "space_group": "I-4m2", "property": "electric field gradients and quadrupole couplings", "method": {"name": "r²SCAN", "program": "dft", "known_error": "In our tests on 74 crystals, 83 quadrupole couplings of various elements lay typically 10% from the measured ones, and within 25% four times in five, though small ones can be far off."}, "notes": ["The gradients are for atoms at rest. Vzz is the tensor's principal value of largest size. A coupling is the size of eQVzz/h, for the isotope's tabulated quadrupole moment Q (Stone, IAEA, INDC(NDS)-0833, 2021). A site's number counts its element's sites in the structure's order."], "caution": "Some of these results are doubtful; see the notes after them.", "structure": {"cell": {"a": 4.623, "c": 11.799}, "sites": [["Ba", "2a", 0, 0, 0], ["Mg", "2c", 0, 0.5, 0.25], ["Al", "2d", 0, 0.5, 0.75], ["Al", "4e", 0, 0, 0.3858]], "relaxed_in": "r²SCAN", "starting_structure": "a calculated one from the Open Quantum Materials Database"}, "values": {"sites": {"Ba": {"Vzz_1e21_V_per_m2": 4.74, "asymmetry": 0.0, "isotope": "137Ba", "quadrupole_coupling_size_MHz": 27.1, "highest_NQR_line_MHz": 13.5}, "Mg": {"Vzz_1e21_V_per_m2": -1.24, "asymmetry": 0.0, "isotope": "25Mg", "quadrupole_coupling_size_MHz": 5.95, "highest_NQR_line_MHz": 1.78}, "Al1": {"Vzz_1e21_V_per_m2": -1.21, "asymmetry": 0.0, "Vzz_axis": "along c", "isotope": "27Al", "quadrupole_coupling_size_MHz": 4.28, "highest_NQR_line_MHz": 1.28}, "Al2": {"Vzz_1e21_V_per_m2": 0.66, "asymmetry": 0.13, "Vzz_axis": "at right angles to c", "isotope": "27Al", "quadrupole_coupling_size_MHz": 2.36, "highest_NQR_line_MHz": 0.704}}}, "ground_state": {"method": "r²SCAN", "program": "dft", "energy_above_hull_meV_per_atom": 7, "magnetic_order": "none"}, "notes_on_the_results": {"notes": ["By Löwdin's projections, Al1's p orbital along the axis of Vzz holds 0.79 electrons, and the two across it 0.78 each on average; Al2's p orbital along the axis of Vzz holds 0.74 electrons, and the two across it 0.88 each on average. These counts move charge from anions to cations, so they compare only between sites with like neighbours, and to about 0.03 electron. In our tests an imbalance of under 0.2 electron followed the gradient poorly.", "At Ba and Mg, a coarser mesh of k-points may change the gradient by up to a quarter, or by 0.04 × 10²¹ V/m² where it is small."]}, "run_times": {"this_property": ["r²SCAN single point with electric field gradients, 2 runs (5 atoms): 14 s (1,600 k-points) and 22 s (3,087 k-points) on 4 vCPUs (AMD EPYC).", "r²SCAN single point (5 atoms, 864 k-points): 11 s on 4 vCPUs (AMD EPYC).", "Together these used 3.1 vCPU-minutes."]}}